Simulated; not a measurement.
{"formula": "K2HgSi4O10", "space_group": "P-1", "property": "relaxed structure and formation energy", "method": {"name": "r²SCAN", "program": "dft", "known_error": "On oxides and halides in our tests, it missed measured formation enthalpies by 0.07 eV per atom and volumes by 1% on average. Its competing phases and elements may have used any of our builds. Put on one zero, their energies agreed within 0.13 meV per atom in nine of ten, but about one magnetic run in fifty ended in another state."}, "notes": ["A learned potential took the relaxation's first steps, and DFT finished it. No distortion of lower symmetry was looked for, except any that an order of spins or orbitals brings, so the crystal may be unstable against one.", "The values with spin–orbit coupling rest on a further run, with no atom moved. All the others leave it out.", "The hull is built from a list of measured and predicted phases of these elements, in the same method. Most of those were relaxed by a learned potential and then loosely by DFT, which in a few left the potential's cell as it was.", "A label such as K1 counts that element's sites, in the structure's order.", "Our list of phases has no other structure of this formula, so none was compared.", "The gap in r²SCAN is typically 20 to 30% too narrow, by our tests."], "structure": {"cell": {"a": 7.119, "b": 8.177, "c": 10.411, "alpha": 104.44, "beta": 99.3, "gamma": 114.53}, "sites": [["K", "2i", 0.1616, 0.3062, 0.0044], ["K", "2i", 0.2314, 0.7399, 0.4093], ["Hg", "2i", 0.267, 0.2418, 0.5881], ["Si", "2i", 0.1222, 0.8852, 0.7377], ["Si", "2i", 0.2749, 0.6101, 0.8027], ["Si", "2i", 0.3125, 0.1255, 0.2606], ["Si", "2i", 0.4147, 0.7973, 0.1298], ["O", "2i", 0.0802, 0.119, 0.2025], ["O", "2i", 0.1088, 0.9197, 0.5948], ["O", "2i", 0.1189, 0.6787, 0.7233], ["O", "2i", 0.1691, 0.3813, 0.7418], ["O", "2i", 0.2829, 0.6691, 0.9652], ["O", "2i", 0.2826, 0.9159, 0.1743], ["O", "2i", 0.3407, 0.0515, 0.8646], ["O", "2i", 0.4075, 0.6618, 0.215], ["O", "2i", 0.3918, 0.1703, 0.4234], ["O", "2i", 0.4816, 0.2832, 0.2092]], "relaxed_in": "r²SCAN", "before_relaxation": {"source": "a guess, made by putting other elements into another crystal's structure, and relaxing or resizing it with learned potentials", "space_group": "P-1", "cell": {"a": 7.09, "b": 8.274, "c": 10.354, "alpha": 104.88, "beta": 99.25, "gamma": 113.87}, "sites": [["K", "2i", 0.1591, 0.3066, 0.0016], ["K", "2i", 0.223, 0.7207, 0.4082], ["Hg", "2i", 0.2686, 0.2452, 0.593], ["Si", "2i", 0.1262, 0.8877, 0.7343], ["Si", "2i", 0.2794, 0.6185, 0.8044], ["Si", "2i", 0.3129, 0.1319, 0.2628], ["Si", "2i", 0.4111, 0.8008, 0.1317], ["O", "2i", 0.0776, 0.1219, 0.2045], ["O", "2i", 0.111, 0.9236, 0.5913], ["O", "2i", 0.1294, 0.6846, 0.7158], ["O", "2i", 0.1745, 0.3932, 0.7473], ["O", "2i", 0.2748, 0.684, 0.9654], ["O", "2i", 0.2847, 0.9216, 0.1858], ["O", "2i", 0.3436, 0.0531, 0.8616], ["O", "2i", 0.4017, 0.6597, 0.2103], ["O", "2i", 0.4049, 0.1966, 0.428], ["O", "2i", 0.4731, 0.2768, 0.2002]]}}, "values": {"formation_energy_eV_per_atom": -2.579, "energy_above_hull_meV_per_atom": 0, "cohesive_energy_eV_per_atom": 5.48, "band_gap_eV": 3.37, "gap_is_direct": true, "least_direct_gap_eV": 3.37, "density_g_per_cm3": 3.59, "volume_Å3_per_atom": 14.98, "magnetic_order": "none", "formation_energy_with_spin_orbit_eV_per_atom": -2.578, "band_gap_with_spin_orbit_eV": 3.33, "least_direct_gap_with_spin_orbit_eV": 3.33, "dimensions_of_bonding": 3, "is_polar": false, "nearest_neighbours_Å": {"Si–O": 1.57, "Hg–O": 2.11, "K–O": 2.62}, "neighbours": {"K1": "9 O at 2.77 to 3.31 Å [2 more O at 3.73 to 3.83 Å]", "K2": "7 O (4 at 2.62 to 2.65 and 3 at 3.05 to 3.17 Å) [1 more O at 3.59 Å]", "Hg": "5 O (2 at 2.11 to 2.12 and 3 at 2.42 to 2.59 Å, the nearest two 165° apart)", "Si1, Si2, Si3 and Si4": "4 O at 1.57 to 1.65 Å [SiO₄ tetrahedron, angles 103 to 116°]", "O1 and O6": "2 Si at 1.63 to 1.65 Å (137 to 144° apart) and 2 K at 2.86 to 3.13 Å", "O2": "1 Si at 1.58 Å, 2 Hg at 2.42 and 2.59 Å and 1 K at 2.62 Å", "O3, O7 and O10": "2 Si at 1.63 to 1.65 Å (134 to 148° apart) and 1 K at 2.96 to 3.06 Å", "O4": "1 Si at 1.60 Å, 1 Hg at 2.11 Å (Si–O–Hg 121°) and 2 K at 2.65 and 2.95 Å", "O5": "2 Si at 1.62 and 1.64 Å (151° apart) and 2 K at 2.88 and 3.31 Å", "O8": "1 Si at 1.57 Å, 1 Hg at 2.52 Å and 2 K at 2.63 and 2.77 Å", "O9": "1 Si at 1.59 Å, 1 Hg at 2.12 Å (Si–O–Hg 133°) and 2 K at 2.64 and 3.17 Å"}, "shortest_distances_of_other_pairs_Å": {"Si–Si": 3.02, "Hg–Si": 3.24, "K–Si": 3.42, "K–Hg": 3.51, "Hg–Hg": 3.89}, "lowest_mixture_of_other_formulas": [{"formula": "K2Si4O9", "space_group": "P6_3/m", "share_of_atoms": 0.882, "formation_energy_eV_per_atom": -2.862, "structure_is_from": "the Materials Project"}, {"formula": "HgO", "space_group": "Pnma", "share_of_atoms": 0.118, "formation_energy_eV_per_atom": -0.403, "structure_is_from": "the Materials Project"}], "energy_above_that_mixture_meV_per_atom": -6}, "notes_on_the_results": {"notes": ["Through its 5 O, Hg shares an edge with 1 Hg, and corners with 5 Si. Through its 4 O, Si1 shares corners with 2 Hg and 3 Si (Si–O–Si 134 to 137°). Through their 4 O, Si2 to Si4 each share corners with 1 Hg and 3 Si (Si–O–Si 134 to 151°). That count leaves out K.", "The formation energy is relative to bcc K, solid Hg, diamond Si and O₂ molecules.", "The relaxed crystal is itself among the listed phases, one built by analogy with a form of K₂CaSi₄O₁₀.", "No moments survive from a start with parallel spins.", "The band gap is direct, at Γ. The valence bands are as high at the zone-boundary point k = (0.5, −0.5, 0), to within 0.01 eV. Here k is in the reciprocal axes of the conventional cell."]}, "run_times": {"relaxation_and_ground_state": ["The learned potential PET-MAD, first guess at the structure, which DFT may not use (34 atoms): 17 s on 4 vCPUs (AMD EPYC).", "r²SCAN single point, 2 runs (34 atoms): 11 s (24 k-points, spin-polarised) and 31 s (96 k-points) on 16 vCPUs.", "r²SCAN single point (34 atoms, 12 k-points): 25 s on 4 vCPUs (Intel Xeon).", "r²SCAN relaxation (34 atoms, 24 k-points, 11 steps): 15 s on 16 vCPUs (AMD EPYC).", "r²SCAN single point with band energies, 2 runs (34 atoms, 24 k-points): 31 s (bands at 30 k-points) and 53 s (bands at 93 k-points) on 16 vCPUs (Intel Xeon).", "r²SCAN+SOC single point with band energies (34 atoms, 12 k-points, bands at 14 k-points): 14 s on 16 vCPUs (AMD EPYC).", "Together these used 44 vCPU-minutes."]}}